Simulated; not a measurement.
{"formula": "SrLa2Se4", "space_group": "Pnma", "property": "effective masses", "method": {"name": "r²SCAN+rVV10 without spin–orbit coupling or phonons, as the bare bands' conductivity masses, averaged over each edge's carriers at 300 K", "program": "The DFT code and BoltzTraP2 26.3.1", "known_error": "In our tests against HSE06 with spin–orbit coupling, r²SCAN's mean masses were 8% off for the electrons of 12 semiconductors and 13% off for the holes of nine, which were mostly too light."}, "notes": ["A carrier's mass is the harmonic mean over directions.", "The distance to the next band is the least at one k-point, among the states within 0.1 eV of the edge.", "The remaining notes are on the crystal's structure and ground state.", "The gap in r²SCAN+rVV10 is typically 20 to 30% too narrow, by our tests."], "caution": "The crystal's structure or ground state is in some doubt; see the notes after the results.", "structure": {"cell": {"a": 12.25, "b": 4.391, "c": 15.452}, "sites": [["Sr", "4c", 0.2348, 0.25, 0.1583], ["La", "4c", 0.393, 0.25, 0.3993], ["La", "4c", 0.4384, 0.25, 0.8915], ["Se", "4c", 0.1577, 0.25, 0.5111], ["Se", "4c", 0.2283, 0.25, 0.8039], ["Se", "4c", 0.4361, 0.25, 0.5893], ["Se", "4c", 0.4902, 0.25, 0.2168]], "relaxed_in": "r²SCAN+rVV10", "starting_structure": "a guess, made by putting other elements into another crystal's structure, and relaxing or resizing it with learned potentials"}, "values": {"electron_mass_mₑ": 0.69, "electron_masses_by_direction_mₑ": {"along b": 0.62, "along c": 0.67, "along a": 0.79}, "electron_density_of_states_mass_mₑ": 0.67, "effective_density_of_conduction_states_at_300_K_per_cm3": 1.4e+19, "conduction_bottom_at": "Γ", "distance_to_the_next_conduction_band_eV": 0.21, "hole_mass_mₑ": 1.1, "hole_masses_by_direction_mₑ": {"along a": 0.62, "along b": 1.8, "along c": 2.0}, "hole_density_of_states_mass_mₑ": 1.2, "effective_density_of_valence_states_at_300_K_per_cm3": 3.4e+19, "valence_top_at": "Γ", "distance_to_the_next_valence_band_eV": 0.0}, "ground_state": {"method": "r²SCAN+rVV10", "program": "dft", "energy_above_hull_meV_per_atom": 55, "magnetic_order": "none"}, "notes_on_the_results": {"notes": ["The remaining notes are on the crystal's structure and ground state.", "The crystal lies 55 meV per atom above another structure of this formula, one from the Materials Project in space group I-42d."]}, "run_times": {"this_property": ["r²SCAN+rVV10 single point with band energies, 6 runs (28 atoms, 12 k-points): from 14 s (bands at 22 k-points) to 2.3 min (bands at 320 k-points) on 16 vCPUs, summing to 7.8 min.", "BoltzTraP2, band interpolation and Boltzmann transport (28 atoms, 11 bands, 307 irreducible k-points): 9 s on 4 vCPUs (AMD EPYC).", "Together these used 2.1 vCPU-hours."]}}